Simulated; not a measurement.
{"formula": "La4SbAs2S", "space_group": "Imma", "property": "Mössbauer parameters", "of": {"nucleus": "121Sb"}, "method": {"name": "r²SCAN+rVV10", "program": "dft", "known_error": "In our tests its isomer shifts missed 16 measured ones by 0.5 mm/s on average, and its quadrupole couplings missed 83 measured ones of various elements, three of them Sb's, by 10% in the median."}, "notes": ["The parameters are for atoms at rest. Velocities are for the γ ray of 37.13 keV. The coupling is eQVzz, for the ground level's tabulated quadrupole moment Q of −543 mb (Stone, IAEA, INDC(NDS)-0833, 2021).", "The isomer shift is against InSb, from the density at the nucleus by a straight line that is fitted to the measured shifts of 16 sites. In our tests that line put InSb itself at +0.47 mm/s, and not at zero. How well it ranks similar crystals hasn't been tested.", "Spin–orbit coupling is left out, which can move the gradients at and beside Sb. In our tests it moved some heavy elements' by next to nothing, and Bi's in Bi₂Se₃ by over half."], "caution": "Some of these results are doubtful; see the notes after them.", "values": {"sites": {"Sb": {"isomer_shift_mm_per_s": 1.03, "quadrupole_coupling_mm_per_s": -0.54, "Vzz_1e21_V_per_m2": 1.23, "asymmetry": 0.79, "Vzz_axis": "at 40° to its shortest bond (to La)"}}}, "structure": {"cell": {"a": 8.751, "b": 8.791, "c": 12.388}, "sites": [["La", "8h", 0, 0.0101, 0.7498], ["La", "8i", 0.2488, 0.25, 0.9949], ["Sb", "4c", 0.25, 0.25, 0.25], ["As", "4a", 0, 0, 0], ["As", "4d", 0.25, 0.25, 0.75], ["S", "4b", 0, 0, 0.5]], "relaxed_in": "r²SCAN+rVV10", "starting_structure": "a calculated one from the Alexandria database"}, "ground_state": {"method": "r²SCAN+rVV10", "program": "dft", "energy_above_hull_meV_per_atom": 34, "magnetic_order": "none"}, "notes_on_the_results": {"notes": ["At Sb, a coarser mesh of k-points changes the quadrupole coupling by 0.06 mm/s.", "By Löwdin's projections, Sb's valence shell holds 1.50 s and 3.86 p electrons, of which the p orbital along the axis of Vzz holds 1.29 electrons, and the two across it 1.29 each on average. These counts move charge from anions to cations, so they compare only between sites with like neighbours, and to about 0.03 electron. In our tests an imbalance of under 0.2 electron followed the gradient poorly. In a few test crystals an s electron was worth about −19 mm/s of shift, and a p electron +1."]}, "run_times": {"this_property": ["r²SCAN+rVV10 single point with electric field gradients, 2 runs (16 atoms): 19 s (192 k-points) and 27 s (400 k-points) on 16 vCPUs (AMD EPYC).", "r²SCAN+rVV10 single point (16 atoms, 192 k-points): 24 s on 16 vCPUs (AMD EPYC).", "Together these used 19 vCPU-minutes."]}}